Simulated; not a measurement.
{"formula": "KNaCe2Se4", "space_group": "P2/m", "property": "electric field gradients and quadrupole couplings", "method": {"name": "r²SCAN+rVV10", "program": "dft", "known_error": "In our tests on 74 crystals, none a known magnet or with a U, 83 quadrupole couplings lay typically 10% from the measured ones, but small ones can be far off, and in four salts with nearly degenerate d orbitals Fe's Mössbauer splittings were mostly 1.6 to 3 times too large."}, "notes": ["The gradients are for atoms at rest. Vzz is the tensor's principal value of largest size. A coupling is the size of eQVzz/h, for the isotope's tabulated quadrupole moment Q (Stone, IAEA, INDC(NDS)-0833, 2021). A site's number counts its element's sites in the structure's order.", "Spin–orbit coupling is left out, which can move the gradients at and beside Ce. In our tests it moved some heavy elements' by next to nothing, and Bi's in Bi₂Se₃ by over half.", "The gradients are those of the magnetic state, whose order, uneven filling of the orbitals or slight distortion can give a site a gradient or an asymmetry that the structure's symmetry forbids. Where it makes a site's atoms differ, the largest is given. An NQR line leaves out the hyperfine field of that order, which would split it.", "The remaining notes are on the crystal's structure and ground state.", "r²SCAN leaves the 4f electron of trivalent Ce at the Fermi level, which can make an insulator a metal. A partly filled 4f shell has several states in r²SCAN, and a calculation can end in one that is up to 0.1 eV per atom above the lowest.", "r²SCAN+rVV10 can choose the wrong magnetic order, or give one to a crystal that really has none."], "caution": "The crystal's structure or ground state is in some doubt; see the notes after the results.", "values": {"sites": {"K": {"Vzz_1e21_V_per_m2": -0.54, "asymmetry": 0.34, "isotope": "39K", "quadrupole_coupling_size_MHz": 0.791, "highest_NQR_line_MHz": 0.403}, "Na": {"Vzz_1e21_V_per_m2": -0.171, "asymmetry": 0.45, "Vzz_axis": "at 50° to its shortest bond (to Se)", "isotope": "23Na", "quadrupole_coupling_size_MHz": 0.431, "highest_NQR_line_MHz": 0.223}, "Ce1": {"Vzz_1e21_V_per_m2": null}, "Ce2": {"Vzz_1e21_V_per_m2": null}, "Se1": {"Vzz_1e21_V_per_m2": -2.73, "asymmetry": 0.41}, "Se2": {"Vzz_1e21_V_per_m2": 2.69, "asymmetry": 0.1}}}, "structure": {"cell": {"a": 7.521, "b": 4.341, "c": 7.653, "beta": 109.2}, "sites": [["K", "1a", 0, 0, 0], ["Na", "1e", 0.5, 0.5, 0], ["Ce", "1f", 0, 0.5, 0.5], ["Ce", "1g", 0.5, 0, 0.5], ["Se", "2m", 0.2461, 0, 0.7271], ["Se", "2n", 0.2622, 0.5, 0.2777]], "relaxed_in": "r²SCAN+rVV10", "starting_structure": "a calculated one from the Alexandria database"}, "ground_state": {"method": "r²SCAN+rVV10", "program": "dft", "energy_above_hull_meV_per_atom": 15, "magnetic_order": "antiferromagnetic", "kind_of_order_is_decided_in_this_method": false}, "notes_on_the_results": {"notes": ["In 10²¹ V/m², Vzz comes out as +3.05 (asymmetry 0.32) at Ce1 and +3.02 (asymmetry 0.34) at Ce2. That isn't given as a value, since the f shell may be partly filled, and this calculation can't be relied on for which of its orbitals are filled.", "The remaining notes are on the crystal's structure and ground state.", "The magnetic order is undecided, since the lowest states are too close to rank with confidence.", "The gap depends on the order: in r²SCAN+rVV10 and on the same k-points, another state, with a net moment of 2.0 μB per formula unit, has a gap that is 0.07 eV narrower.", "Beside the open 4f shell of trivalent Ce, the gap in r²SCAN+rVV10 usually opens at the 4f levels, and one of this size was typically a third of HSE06's in our tests."]}, "run_times": {"this_property": ["r²SCAN+rVV10 single point with electric field gradients (16 atoms, 120 k-points, spin-polarised): 4.8 min on 16 vCPUs (Intel Xeon)."]}}